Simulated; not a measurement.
{"formula": "Tl3NpI2Br6", "space_group": "C2/m", "property": "magnetic ground state among collinear orders", "method": {"name": "r²SCAN+U (U = 1 eV on Np)", "program": "dft", "known_error": "Our tests don't give its error for the magnetic order of a compound of Np or Pu, and it can choose the wrong order, or give one to a crystal that really has none."}, "notes": ["The moments are spins alone, and a site's is that within a sphere whose radius is about 0.4 of its atom's shortest bond.", "A label such as Tl1 counts that element's sites, in the structure's order.", "The values with spin–orbit coupling rest on a further run, with no atom moved and the spins started along c. All the others leave it out. A small change in an actinide's spin doesn't show that the coupling matters little.", "The moments on neptunium are the spins alone, without the orbital moment, which opposes the spin and is usually as large or larger. The real moments on neptunium, and their order, may be quite different, or they may vanish.", "With spin–orbit coupling a gap in r²SCAN+U is usually too narrow, so it needn't be nearer the real one than the gap without."], "caution": "Some of these results are doubtful; see the notes after them.", "structure": {"cell": {"a": 16.47, "b": 8.895, "c": 6.674, "beta": 91.59}, "sites": [["Tl", "2a", 0, 0, 0], ["Tl", "4f", 0.25, 0.25, 0.5], ["Np", "2d", 0, 0.5, 0.5], ["I", "4i", 0.1659, 0, 0.816], ["Br", "4i", 0.3607, 0, 0.2581], ["Br", "8j", 0.071, 0.2794, 0.2663]], "relaxed_in": "r²SCAN+U (U = 1 eV on Np)", "starting_structure": "a calculated one from the Alexandria database"}, "values": {"magnetic_order": "antiferromagnetic", "kind_of_order_is_decided_in_this_method": false, "net_moment_μB_per_formula_unit": 0.0, "site_moments_μB": {"Tl1": [0.13, -0.13], "Np": [2.99, -2.99], "I": [0.17, -0.17], "Br1": [0.04, -0.04], "Br2": [0.04, -0.04]}, "with_spin_orbit": {"sizes_of_spin_moments_μB": {"Np": 2.85, "I": 0.01}}, "without_it_on_the_same_k_points": {"sizes_of_spin_moments_μB": {"Np": 2.99, "I": 0.17}}, "list_of_orders": [{"order": "the ground state's order (spins opposed in none of the Np–Np pairs at 6.70 Å, none at 8.85 Å and all at 9.35 Å)", "energy_meV_per_magnetic_atom": -15.6}, {"order": "parallel spins", "energy_meV_per_magnetic_atom": 0}, {"order": "spins opposed in all of the Np–Np pairs at 6.70 Å, none at 8.85 Å and all at 9.35 Å", "energy_meV_per_magnetic_atom": 0.9}, {"order": "spins opposed in all of the Np–Np pairs at 6.70 Å, all at 8.85 Å and half at 9.35 Å", "energy_meV_per_magnetic_atom": 2.1}]}, "ground_state": {"method": "r²SCAN+U", "program": "dft", "energy_above_hull_meV_per_atom": 80}, "notes_on_the_results": {"notes": ["Its opposed spins lie so far apart that its lead over parallel ones probably comes from another filling of the orbitals, and not from their coupling, so the kind of order isn't decided.", "By their coarse meshes of k-points, the list's energies can be several meV off.", "Spins are parallel out to 8.90 Å, and opposed in all of the Np–Np pairs at 9.36 Å and in none at 11.12 Å. The spins form alternating (100) layers, 8.2 Å apart. With its spins parallel, the net moment is 2.74 μB per formula unit, which counts the spin outside the spheres too.", "This is the lowest state found from seven collinear starts. The list's distances and energies, per Np, are from rougher runs with fewer k-points, on the structure relaxed from parallel spins. With the two compared states relaxed and with the full k-points, this state lies 21 meV per Np below parallel spins. The list leaves out further states, from +2.8 up.", "The electrons with a U may settle in several states, and this is the lowest that a search found in this cell. A run that starts from free atoms' orbitals, with high parallel spins, ends instead in a metal. That lies 14 meV per atom above the lowest state that a search of the orbitals finds, with both on a starting guess that a learned potential had relaxed and DFT hadn't."]}}